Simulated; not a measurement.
{"formula": "Sc5Au2Ga2", "space_group": "Cmce", "property": "Mössbauer parameters", "of": {"nucleus": "197Au"}, "method": {"name": "r²SCAN", "program": "dft", "known_error": "Those of linear gold(I) were 11 to 38% too small, and those of square-planar gold(III) up to 1.9 mm/s off, most of all where the measured one is near zero."}, "notes": ["Spin–orbit coupling is left out, which can move the gradients at and beside Au. In our tests it moved some heavy elements' by next to nothing, and Bi's in Bi₂Se₃ by over half.", "The line was fitted to shifts from −1.47 to +2.45 mm/s, so one outside that range may be further off."], "values": {"sites": {"Au": {"isomer_shift_mm_per_s": null, "quadrupole_splitting_mm_per_s": -2.11, "Vzz_1e21_V_per_m2": -19.4, "asymmetry": 0.39, "Vzz_axis": "along a (towards a neighbouring Sc)"}}}, "structure": {"cell": {"a": 14.732, "b": 7.083, "c": 7.083}, "sites": [["Sc", "4a", 0, 0, 0], ["Sc", "16g", 0.1359, 0.1803, 0.3271], ["Au", "8d", 0.2105, 0, 0], ["Ga", "8f", 0, 0.1238, 0.624]], "relaxed_in": "r²SCAN", "starting_structure": "a calculated one from the Alexandria database"}, "ground_state": {"method": "r²SCAN", "program": "dft", "energy_above_hull_meV_per_atom": 30, "magnetic_order": "none"}, "notes_on_the_results": {"notes": ["The parameters are for atoms at rest. Velocities are for the γ ray of 77.3 keV. The splitting has the sign of eQVzz, for the ground level's tabulated quadrupole moment Q of +547 mb (Stone, IAEA, INDC(NDS)-0833, 2021).", "At Au the isomer shift comes out as +7.11 mm/s.", "By Löwdin's projections in the DFT code, Au's d orbitals hold 9.58 electrons, and dxy + dx²−y² − (dxz + dyz)/2 − dz² is +0.02, with z along the axis of Vzz. These counts move charge from anions to cations, so they compare only between sites with like neighbours, and to about 0.03 electron. A positive imbalance makes Vzz more positive, but uneven p orbitals, which aren't counted, often outweigh it.", "The isomer shift is against a source in Pt, from the density at the nucleus by a straight line that is fitted to the measured shifts of 12 sites. It misses those by nearly a fifth of their range, so the shift isn't given as a value."]}, "run_times": {"this_property": ["r²SCAN single point with electric field gradients (18 atoms, 640 k-points): 2.1 min on 4 vCPUs (Intel Xeon).", "r²SCAN single point with electric field gradients on a coarser k-mesh as a check (18 atoms, 300 k-points): 3.4 min on 4 vCPUs (Intel Xeon).", "r²SCAN single point (18 atoms, 300 k-points): 38 s on 16 vCPUs (Intel Xeon).", "Together these used 32 vCPU-minutes."]}}